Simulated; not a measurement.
{"step": "SiHF* → SiF* + H*", "face": "PtSi(011)", "about": "Part of a network of reactions for the thermal atomic layer deposition of PtSi on itself. The slab was cut from the crystal at rev-vdW-DF2's lattice (a = 5.657, b = 3.626, c = 5.967 Å), and is 8.2 Å thick, with its lowest 50% of atoms held and Si outermost. In rev-vdW-DF2 it had the lowest surface energy of 37 endings of 9 low-index faces that aren't polar, each in its smallest cell, at chemical potentials midway between those of the film's equilibria with its two neighbouring solids. In rev-vdW-DF2's tests of this slab with Cl, CO and an adatom, a finer k-mesh than the energies' moved an energy of adsorption by up to 0.02 eV (1.4%), and more held layers by 0.11 eV (9.7%), where the percentages are of those energies' mean size.", "method": "Plane-wave PAW DFT in our DFT code. rev-vdW-DF2 made the structures and vibrations, from starts that learned potentials proposed, and r²SCAN+rVV10, optB88-vdW and RPBE are single points on those structures. optB88-vdW is close kin to rev-vdW-DF2, so their agreement shows little, and RPBE has no dispersion, so it binds large fragments too weakly. A star marks what is adsorbed. Each fragment is alone in its cell on a clean face, where a film that grows is crowded and rough. Energies are electronic, with no zero-point energy unless they say so. The slab is Pt48Si48, with its lowest 48 atoms held, in a cell of 1.58 nm² by 25 Å, with a dipole correction. Its k-mesh is 2×2 shifted for structures and 2×2 shifted for energies, which are extrapolated from a Gaussian smearing of 0.2 eV. Each energy had a search for lower electronic states. rev-vdW-DF2's also tested for a magnet, and the other methods have spin only where it found one. Wavenumbers are with the slab held still, so by the reduced mass the stretch of a bond to one of its atoms is too low, by up to about half where that atom is much the lighter. Reactants and products are each at their lowest found, and apart, from runs that aren't among those timed here. Atoms count as bonded within 1.22 times the sum of their covalent radii plus 0.1 Å, and hollows of different stacking aren't told apart.", "search": "The learned potential PET-MAD began 18 scans and 40 guesses with the bonds half made, and refined the lowest, which it also tried at 24 other places. Another learned potential climbed from 32 copies of the lowest tops. DFT tried 4 of the lowest paths, and a lower one may exist. Moves between sites and conformers are taken to be faster than the step. One calculator jumped between all these structures, which is the likely cause of any warning on its trajectory's energy.", "known_errors": ["Against 15 barriers of small molecules on Ru, Rh, Ir and NiAl, derived from measurements (three are those of functionals that match molecular beams, one of them RPBE), the mean absolute error was 0.41 eV (46% of the mean size) in rev-vdW-DF2, 0.50 (55%) in r²SCAN+rVV10, 0.35 (39%) in optB88-vdW and 0.16 (18%) in RPBE. On average rev-vdW-DF2 put the 7 from the gas 0.56 eV (77%) too low, the 5 splittings on the surface 0.29 eV (31%) too low and the 3 recombinations 0.28 eV (22%) too high. In rev-vdW-DF2, 29 differences between them of over 0.2 eV (0.87 on average) were 58% off, and 86% had the right sign. So rev-vdW-DF2 missed our pass mark (0.2 eV and 25%, with differences under 50% off and 85% right in sign). RPBE met it. Trends between faces are barely tested. No measured case had a halogen, a precursor or a large ligand, or was on Mo or a silicide.", "A random 162 steps were searched again on PET-MAD alone, about three times as hard and from another seed. In rev-vdW-DF2 its top was over 0.1 eV lower (about 14% of a typical barrier) in 24, and that much higher in 11. Only 10 of the lower ones were converged saddles that lead to the products, and those were at most 0.5 eV lower.", "As a test of the program alone, VASP made r²SCAN+rVV10 single points on the same structures for 1099 steps of smaller fragments without spin. Its barriers differed from our DFT code's by a mean 0.004 eV (0.6% of their mean size), and by at most 0.03."], "outcome": "The top is a saddle that was converged on DFT's forces, with a negative curvature along its mode. DFT relaxations from its two sides gave the structures before and after it. Those could stop at 0.05 eV/Å, so either may be a shelf and no true minimum.", "top_above_the_reactants_eV": {"rev-vdW-DF2": 0.47, "r²SCAN+rVV10": 0.47, "optB88-vdW": 0.53, "RPBE": 0.58, "range": "0.11 eV, 21% of their mean size (0.06 eV without RPBE)"}, "reaction_energy_eV": {"rev-vdW-DF2": -0.43, "r²SCAN+rVV10": -0.54, "optB88-vdW": -0.38, "RPBE": -0.41, "range": "0.16 eV, 36% of their mean size (0.16 eV without RPBE)", "signs": "agree"}, "rates": {"about": "By transition-state theory, at kT/h over the highest in free energy of the top and the two sides, with no tunnelling, diffusion or count of equivalent paths. Where two fragments meet, a constant is per site, and is to be multiplied by both coverages. The adsorbate's atoms vibrate harmonically on a rigid slab, with imaginary modes and those under 50 cm⁻¹ raised to that, which understates the entropy of what is loosely bound.", "°C": [200, 300, 400], "forward": {"rev-vdW-DF2_zero_point_change_to_the_top_eV": -0.06, "rev-vdW-DF2_prefactor_over_the_top_at_300_°C_per_s": "1.1e+13", "log10_rate_constant_per_s": {"rev-vdW-DF2": [8.7, 9.5, 10.0], "r²SCAN+rVV10": [8.6, 9.4, 10.0], "optB88-vdW": [8.0, 8.9, 9.5], "RPBE": [7.4, 8.4, 9.2], "range": [1.3, 1.1, 0.8], "range_without_RPBE": [0.7, 0.6, 0.5]}}, "backward": {"rev-vdW-DF2_zero_point_change_to_the_top_eV": -0.05, "rev-vdW-DF2_prefactor_over_the_top_at_300_°C_per_s": "1.3e+13", "log10_rate_constant_per_s": {"rev-vdW-DF2": [4.1, 5.7, 6.9], "r²SCAN+rVV10": [2.9, 4.7, 6.0], "optB88-vdW": [3.9, 5.6, 6.7], "RPBE": [3.0, 4.8, 6.1], "range": [1.2, 1.0, 0.9], "range_without_RPBE": [1.2, 1.0, 0.9]}}}, "in_rev-vdW-DF2": {"apart": {"SiHF*": "Si to 2 Pt and 1 Si", "SiF*": "Si to 2 Pt and 1 Si", "H*": "H to 1 Si"}, "along_the_path": {"before": {"eV_against_the_top_on_the_structures_mesh": -0.33, "parting_Si2–H3_Å": 1.49, "bonded": "Si to 2 Pt"}, "top": {"eV_against_the_top_on_the_structures_mesh": 0.0, "parting_Si2–H3_Å": 2.25, "bonded": "Si to 2 Pt and 1 Si; H to 1 Si"}, "after": {"eV_against_the_top_on_the_structures_mesh": -0.03, "parting_Si2–H3_Å": 2.81, "bonded": "Si to 2 Pt; H to 1 Si"}}, "at_the_top": {"bonds_to_the_slab_Å": {"Si2–Pt(s)": [2.35, 2.35], "Si2–Si(s)": [2.91], "H3–Si(s)": [1.55]}, "own_bonds_Å": {"F1–Si2": 1.61}, "bader_charge_e": 0.17, "bader_charges_e": {"F1": -0.85, "Si2": 1.62, "H3": -0.6}, "work_function_eV": {"clean": 5.07, "with_it": 5.04}, "d_band_centre_of_the_bonded_atoms_when_clean_eV": -3.4, "largest_move_of_a_slab_atom_Å": 0.27, "wavenumbers_cm-1": "187i 62 106 181 238 315 637 841 1778", "structure_Å": "F1 0.00 0.00 2.25; Si2 -0.25 -0.75 0.85; H3 -2.40 -1.24 1.31; Pt(s) -1.01 0.31 -1.11; Pt(s) 1.09 -1.88 -0.72; Si(s) -2.99 -0.97 -0.10"}}, "run_times": ["a search for a fragment's poses with the learned potential PET-MAD (99 atoms): 195 s on 16 vCPUs (Intel Xeon).", "a search for a step's saddles with the learned potential PET-MAD (99 atoms): 1,023 s on 16 vCPUs (Intel Xeon).", "rev-vdW-DF2 search for a saddle and its ends in our DFT code, with the learned potential PET-MAD choosing the steps, 2 runs (99 atoms): 1,583 to 2,432 s each on 16 vCPUs (AMD EPYC, Intel Xeon).", "rev-vdW-DF2 relaxation of a slab in our DFT code (96 atoms): 43 s on 16 vCPUs (AMD EPYC).", "rev-vdW-DF2 single point on a slab in our DFT code, with a search for lower electronic states, 3 runs (96 to 99 atoms): 25 to 904 s each on 16 vCPUs (AMD EPYC, Intel Xeon).", "r²SCAN+rVV10 single point on a slab in our DFT code, with a search for lower electronic states, 2 runs (96 to 99 atoms): 137 to 228 s each on 16 vCPUs (AMD EPYC, Intel Xeon).", "optB88-vdW single point on a slab in our DFT code, with a search for lower electronic states, 2 runs (96 to 99 atoms): 42 to 90 s each on 16 vCPUs (AMD EPYC, Intel Xeon).", "RPBE single point on a slab in our DFT code, with a search for lower electronic states, 2 runs (96 to 99 atoms): 25 to 38 s each on 16 vCPUs (AMD EPYC).", "searches for saddles and their ends with a learned potential, and not DFT (99 atoms): 6 s on one shared H100.", "rev-vdW-DF2 force constants of an adsorbate by finite differences in our DFT code (99 atoms): 357 s on 16 vCPUs (AMD EPYC)."]}